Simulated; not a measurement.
{"formula": "TiPt3Al", "space_group": "C2/c", "property": "relaxed structure and formation energy", "method": {"name": "r²SCAN", "program": "our DFT code", "known_error": "On alloys and other crystals with few anions or none in our tests, it missed measured formation enthalpies by 0.05 eV per atom and volumes by 1.5% on average. Its competing phases and elements may have used any of our builds. Put on one zero, their energies agreed within 0.13 meV per atom in nine of ten, but about one magnetic run in fifty ended in another state."}, "notes": ["A learned potential took the relaxation's first steps, and DFT finished it. No distortion of lower symmetry was looked for, except any that an order of spins or orbitals brings, so the crystal may be unstable against one.", "The values with spin–orbit coupling rest on a further run, with no atom moved. All the others leave it out. In our tests on six compounds, our DFT code and VASP differed by 0.01 eV per atom on average in the coupling's effect on the formation energy.", "The hull is built from a list of measured and predicted phases of these elements, in the same method. Most of those were relaxed by a learned potential and then loosely by DFT, which in a few left the potential's cell as it was.", "In our tests the cohesive energies of 22 transition metals missed by 0.4 eV per atom on average, and a compound carries its elements' errors in proportion.", "The states at the Fermi level are averaged over about 0.1 eV.", "A label such as Pt1 counts that element's sites, in the structure's order.", "The formation energy is relative to ω-Ti (lower in r²SCAN than its usual form), fcc Pt and fcc Al.", "Our list of phases has no other structure of this formula, so none was compared."], "values": {"formation_energy_eV_per_atom": -0.999, "energy_above_hull_meV_per_atom": 38, "cohesive_energy_eV_per_atom": 6.06, "band_gap_eV": 0.0, "states_at_fermi_level_per_eV_per_atom": 0.37, "unenhanced_sommerfeld_coefficient_mJ_per_K2_per_mol_of_atoms": 0.87, "density_g_per_cm3": 14.63, "volume_Å3_per_atom": 14.98, "magnetic_order": "none", "formation_energy_with_spin_orbit_eV_per_atom": -0.972, "band_gap_with_spin_orbit_eV": 0.0, "states_at_fermi_level_with_spin_orbit_per_eV_per_atom": 0.38, "dimensions_of_bonding": 3, "is_polar": false, "nearest_neighbours_Å": {"Pt–Al": 2.59, "Ti–Pt": 2.61}, "neighbours": {"Ti": "9 Pt at 2.61 to 2.95 Å and 3 Al (2 at 2.84 and 1 at 3.10 Å) [cuboctahedron]", "Pt1": "3 Al (2 at 2.59 and 1 at 2.96 Å), 2 Ti at 2.61 Å and 7 Pt at 2.78 to 2.89 Å [cuboctahedron]", "Pt2": "4 Ti (2 at 2.76 and 2 at 2.77 Å), 4 Pt (1 at 2.78, 1 at 2.81 and 2 at 2.84 Å) and 4 Al at 2.78 Å [cuboctahedron]", "Pt3": "2 Al at 2.62 Å, 3 Ti (2 at 2.63 and 1 at 2.95 Å) and 7 Pt at 2.81 to 2.86 Å [cuboctahedron]", "Al": "9 Pt at 2.59 to 2.96 Å and 3 Ti (2 at 2.84 and 1 at 3.10 Å) [cuboctahedron]"}, "lowest_mixture_of_other_formulas": [{"formula": "PtAl", "space_group": "P2_13", "share_of_atoms": 0.4, "formation_energy_eV_per_atom": -1.11, "structure_is_from": "the Materials Project"}, {"formula": "Ti3Pt5", "space_group": "Ibam", "share_of_atoms": 0.4, "formation_energy_eV_per_atom": -1.021, "structure_is_from": "the Materials Project"}, {"formula": "TiPt3", "space_group": "P6_3/mmc", "share_of_atoms": 0.2, "formation_energy_eV_per_atom": -0.919, "structure_is_from": "the Materials Project"}], "energy_above_that_mixture_meV_per_atom": 38}, "structure": {"cell": {"a": 4.6, "b": 14.582, "c": 4.595, "beta": 103.55}, "sites": [["Ti", "4e", 0, 0.1449, 0.25], ["Pt", "4e", 0, 0.56, 0.25], ["Pt", "4e", 0, 0.7505, 0.25], ["Pt", "4e", 0, 0.943, 0.25], ["Al", "4e", 0, 0.3573, 0.25]], "relaxed_in": "r²SCAN", "before_relaxation": {"source": "a calculated one from the Alexandria database", "space_group": "C2/c", "cell": {"a": 4.638, "b": 14.635, "c": 4.635, "beta": 103.89}, "sites": [["Ti", "4e", 0, 0.1447, 0.25], ["Pt", "4e", 0, 0.56, 0.25], ["Pt", "4e", 0, 0.7507, 0.25], ["Pt", "4e", 0, 0.9434, 0.25], ["Al", "4e", 0, 0.3571, 0.25]]}}, "notes_on_the_results": {"notes": ["No lower state came from starting with parallel or opposed spins."]}, "run_times": {"relaxation_and_ground_state": ["The learned potential PET-MAD, first guess at the structure, which DFT may not use (10 atoms): 10 s on 4 vCPUs (AMD EPYC).", "Our DFT code, r²SCAN single point, 2 runs (10 atoms): 14 s (240 k-points, light settings) and 15 s (60 k-points, spin-polarised) on 4 vCPUs.", "Our DFT code, r²SCAN single point, 9 runs: from 8 s (10 atoms, 240 k-points, spin-polarised, light settings) to 28 s (20 atoms, 120 k-points, spin-polarised, light settings) on 16 vCPUs (AMD EPYC), summing to 2.5 min.", "Our DFT code, r²SCAN relaxation, 2 runs (10 atoms): 13 s (256 k-points, 5 steps) and 19 s (675 k-points, 3 steps) on 16 vCPUs (AMD EPYC).", "Our DFT code, r²SCAN single point with band energies (10 atoms, 336 k-points, bands at 481 k-points): 17 s on 16 vCPUs (AMD EPYC).", "Our DFT code, r²SCAN single point with density of states (10 atoms, 135 k-points, 1,080-point k-mesh for the density of states): 9 s on 16 vCPUs (AMD EPYC).", "Our DFT code, r²SCAN+SOC single point with density of states (10 atoms, 135 k-points, 1,080-point k-mesh for the density of states): 41 s on 16 vCPUs (AMD EPYC).", "Together these used 69 vCPU-minutes."]}}